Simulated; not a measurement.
{"property": "core-level binding energies and their shifts (XPS)", "surface": "bare Ir(111)", "species": "MeNH2 (methylamine), adsorbed whole. Its N is bonded to 1 Ir of the surface.", "structure_from": "r²SCAN+rVV10 in our DFT code relaxed it, after a search with a learned potential. It's the lowest structure found in which the adsorbate stays whole, and its reactions, which may lead lower, weren't searched for. In that functional it lies at -1.66 eV from the clean slab and the free adsorbate.", "series": ["Core levels after adsorption of ammonia and the methylamines on bare Ir(111), changing the number of methyl groups", "Core levels after adsorption of ammonia and the primary amines, RNH2, on bare Ir(111), changing the group R", "Core levels after adsorption of MeNH2 on the close-packed faces of bare metals, changing the metal"], "slab": "The slab was cut from the bulk crystal, with 4 atomic layers. The lowest 2 are held at the bulk's places. Here its cell has 64 Ir, C, N and 5 H in all, on 1.02 nm², which makes 0.98 of the added species per nm².", "definition": "A binding energy is the energy that takes one electron out of that atom's core shell, with the other electrons relaxed and the nuclei held, as in the main line of an X-ray photoelectron spectrum (XPS). It counts from the Fermi level. For a shift from a gas, the clean face's work function is added. A shift is this line less the other, so that a positive one is a higher binding energy. Its initial-state part is the change in the depth of the shell's Kohn–Sham level without a hole, and its final-state part is the rest, which is negative where the hole is better screened. Satellites, multiplets and vibrations are left out.", "method": "Plane-wave PAW DFT in VASP 6.6.1, in r²SCAN, RPBE and PBEsol, all on that one structure, with a cutoff of 450 eV, real-space projectors, Gaussian smearing of 0.15 eV, a shifted 3×3 mesh, and the Coulomb kernel cut off across the vacuum. The PAW files are Ir, C, N_GW and H. Each energy is the difference of two self-consistent total energies, with and without the hole (ΔSCF). The hole is spherical and has no spin, and the rest of the core is frozen. The runs have no spin. The electron goes to the Fermi level. Our own classical correction, for a charge and its mirror image with the calculated dipole, takes out the repulsion of the hole's periodic images. Charges are Bader's, from critic2, and count the hole's own. They're only a rough guide to a shift, since a hole makes its atom's basin swell, and the border between two atoms of one element moves easily. So a species' gain of Bader electrons overstates what the hole draws from the slab, most of all where its atom is bonded to the surface. A bond here is a distance within about 0.4 Å of the sum of two covalent radii.", "scale": "The calculation gives only differences, so each functional is made to match one measured line of each element, which no shift depends on: N 1s at 405.52 eV in NH3 gas (as given by Jana and Herbert, 2023); C 1s at 290.84 eV in CH4 gas (as given by Wang and Chong, 2025); Ir 4f7/2 at 60.8 eV from the Fermi level in iridium (as given by the X-Ray Data Booklet).", "known_errors": "Our lab check was on faces of metals, clean and with atoms or small molecules. r²SCAN missed 19 measured shifts of the substrate's own top atoms by 0.07 eV on average, or 20% of their mean size (RPBE by 0.06 eV and PBEsol by 0.06 eV), and by 0.1 at most, and had the right sign in 15 of the 15 of 0.2 eV or more. It missed 34 binding energies by 0.20 eV on average, or 0.05% (RPBE by 0.26 eV and PBEsol by 0.27 eV), and by 0.7 at most. In a change of those from one species or surface to another it missed by 0.29 eV, or 23% of the changes' mean size. That met our own marks. It had no case like this one, with such a species on this sort of substrate, so these values' errors may be larger. On the molecules by which we chose the PAW files, r²SCAN's shifts differed on average from those of all-electron PySCF, whose whole core relaxes, by 0.04 eV for N (1%; 8 molecules; 0.02 eV in the final-state part alone) and 0.05 eV for C (1%; 10 molecules; 0.03 eV in the final-state part alone). No all-electron calculation has tested the frozen core of Ir. In tests on Al, Cu or Ru, a line moved by 0.02 eV on average and 0.07 at most with the holes twice as far apart, at the same coverage (6 holes, in PBEsol); by 0.01 eV on average and 0.02 at most with a finer k-mesh (6 holes, in PBEsol); by 0.04 eV on average and 0.14 at most with a cutoff of 600 eV and exact projectors (6 holes, in r²SCAN). At the top of a tall species the holes' distance moved one by 0.11 eV. No thicker slab of a metal was tested. No shift of a surface species from a free molecule was checked against measurements, and such a one also has the error of the face's vacuum level. The lines are for this coverage, and include the field of the species in the other cells. In three PBEsol tests outside metals, a quarter of the coverage moved a line by 0.14 to 0.37 eV, or 14 to 27% of the species' change to the vacuum level. A line also depends on its structure: bonds 0.02 Å shorter moved one molecule's Hf 4f by 0.22 eV.", "substrate": {"about": "Its own lines are of a hole in a supercell of 64 atoms of the bulk crystal, at the slab's calculated lattice. The scales' crystals have lattices of their own, so even a pure metal's line can differ a little from the one that sets its scale.", "binding_energy_eV": {"Ir 4f7/2": {"r²SCAN": 60.81, "RPBE": 60.81, "PBEsol": 60.81}}, "clean_face's_work_function_eV": {"r²SCAN": 5.56, "RPBE": 5.35, "PBEsol": 5.64}, "work_function_with_the_species_in_r²SCAN_eV": 4.43}, "lines": [{"line": "N 1s", "atom": "N1", "which_is": "N in MeNH2, bonded to 2 H and C, and to Ir of the surface", "atoms_like_it_with_itself": 1, "bond_lengths_ang": {"H": [1.02, 1.02], "C": [1.48], "surface Ir": [2.15]}, "height_over_the_clean_face's_outermost_heavy_atom_ang": 2.2, "binding_energy_eV": {"r²SCAN": 399.94, "RPBE": 399.98, "PBEsol": 399.96}, "shifts": [{"from": "free MeNH2's N bonded to 2 H and C", "eV": {"r²SCAN": 0.41, "RPBE": 0.25, "PBEsol": 0.45}, "initial-state_part_in_r²SCAN_eV": 3.81, "final-state_part_in_r²SCAN_eV": -3.4}], "in_r²SCAN": {"bader_charge_without_and_with_the_hole_e": [-1.13, -1.27], "species'_gain_of_bader_electrons_with_the_hole": 0.48, "correction_for_the_hole's_images_already_included_eV": -0.03}}, {"line": "C 1s", "atom": "C2", "which_is": "C in MeNH2, bonded to 3 H and N", "atoms_like_it_with_itself": 1, "bond_lengths_ang": {"H": [1.09, 1.09, 1.09], "N": [1.48]}, "height_over_the_clean_face's_outermost_heavy_atom_ang": 3.0, "binding_energy_eV": {"r²SCAN": 285.58, "RPBE": 285.59, "PBEsol": 285.48}, "shifts": [{"from": "free MeNH2's C bonded to 3 H and N", "eV": {"r²SCAN": -0.46, "RPBE": -0.62, "PBEsol": -0.49}, "initial-state_part_in_r²SCAN_eV": 2.05, "final-state_part_in_r²SCAN_eV": -2.51}], "in_r²SCAN": {"bader_charge_without_and_with_the_hole_e": [0.28, -0.81], "species'_gain_of_bader_electrons_with_the_hole": 0.39, "correction_for_the_hole's_images_already_included_eV": -0.08}}, {"line": "Ir 4f7/2", "atom": "Ir3", "which_is": "surface Ir bonded to 9 Ir, and to N of the species", "atoms_like_it_with_itself": 1, "bond_lengths_ang": {"Ir": "2.72 to 2.74", "species N": [2.15]}, "height_over_the_clean_face's_outermost_heavy_atom_ang": 0.1, "binding_energy_eV": {"r²SCAN": 60.73, "RPBE": 60.72, "PBEsol": 60.73}, "shifts": [{"from": "the substrate's own line", "eV": {"r²SCAN": -0.08, "RPBE": -0.09, "PBEsol": -0.08}, "initial-state_part_in_r²SCAN_eV": -0.18, "final-state_part_in_r²SCAN_eV": 0.1}], "in_r²SCAN": {"bader_charge_without_and_with_the_hole_e": [0.12, -0.04], "correction_for_the_hole's_images_already_included_eV": 0.0}}], "agreement_of_the_functionals": {"shifts_whose_sign_they_agree_on": 2, "shifts_whose_sign_they_disagree_on": 0, "other_shifts_within_0.1_eV_of_zero_in_one_or_more": 1, "their_mean_span": "0.12 eV, or 39% of the shifts' mean size"}, "clean_face's_top_atoms'_binding_energies_in_r²SCAN_eV": ["Ir bonded to 9 Ir, 0.0 Å deep: 60.34", "Ir bonded to 12 Ir, 2.2 Å deep: 60.96"], "structure": {"about": "In Å, with z along the outward normal. The atoms with lines are numbered, and the rest of the species and the slab's nearest atoms follow.", "cell_ang": [[10.844, 0.0, 0.0], [-5.422, 9.391, 0.0], [0.0, 0.0, 21.0]], "atoms": ["N1 0.00 0.00 0.00", "C2 -1.08 0.61 0.79", "Ir3 -0.09 0.05 -2.14", "H -1.15 1.67 0.54", "H -2.03 0.13 0.53", "H -0.89 0.50 1.86", "H 0.09 -0.99 0.23", "H 0.89 0.43 0.23", "Ir -1.43 0.82 -4.38", "Ir 1.27 0.82 -4.39", "Ir -0.08 -1.51 -4.39", "Ir 1.28 2.42 -2.24", "Ir -1.45 -2.32 -2.24", "Ir -2.82 0.04 -2.24", "Ir -1.44 2.42 -2.24", "Ir 2.65 0.04 -2.24", "Ir 1.29 -2.32 -2.24"]}, "run_times": ["the ground state of a slab in VASP, in PBEsol and then RPBE and then r²SCAN (71 atoms): 2,346 s on 16 vCPUs (AMD EPYC).", "a core hole of a slab in VASP, in PBEsol and then RPBE and then r²SCAN, 3 runs (71 atoms): 1,619 to 2,131 s each on 16 vCPUs (AMD EPYC, Intel Xeon)."]}